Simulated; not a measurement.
{"formula": "Ba3Nb2O8", "space_group": "R-3m", "property": "core-level shift in X-ray photoemission", "of": {"line": "Ba 3d", "reference": "barium, in space group 229"}, "method": {"name": "r²SCAN without spin–orbit coupling, with a core electron taken out of one atom in a supercell of 52 atoms, and the valence electrons relaxed (ΔSCF). Our own script subtracts the reference crystal's result", "program": "VASP 6.6.1, with our DFT code and pydefect 0.10.1 for a charged supercell's images", "known_error": "In our tests on 16 lines of oxides with a gap, 11 shifts were 0.4 to 1.5 eV above the measured ones, by 1.1 on average, and the others, which were Ti's and those of the narrow-gap Bi₂O₂Se, were up to 0.8 below them."}, "notes": ["The hole leaves the supercell charged. The screening part includes a correction of +0.60 eV for its periodic images, with the electrons' permittivity of 3.5 to 3.6 that our DFT code gives in r²SCAN.", "Counted from the valence band's top, as the known error's measurements of such crystals are too, a shift tells as much of that top as of the atom's charge. Counted from the Fermi level, as most spectra are, the line would lie higher by up to that top's real distance from the conduction band. The top is r²SCAN's, whose error differs between kinds of state, so a small shift between two crystals with unlike tops may be the functional's.", "The sites of Ba are numbered as the structure lists them, and a value without a site is the mean over its atoms.", "A positive shift is a higher binding energy than the reference's. The initial-state part is from the level's depth in the ground state, and the screening part is positive where the hole is screened less well than in the reference. Satellites, vibrations and surfaces are left out.", "The level's depth is from the crystal's own cell, and the screening part from two runs of the supercell with the same settings, with the hole and without. There the hole's atom is a species of its own, and the others may have softer PAW files.", "The reference was calculated at its measured structure.", "The remaining notes are on the crystal's structure and ground state.", "In a wide-gap oxide of Ti, V, Nb, Ta, Mo or W, the gap in r²SCAN is typically 0 to 15% below the measured edge of absorption, by our tests."], "structure": {"cell": {"a": 6.062, "c": 21.362}, "sites": [["Ba", "3a", 0, 0, 0], ["Ba", "6c", 0, 0, 0.1993], ["Nb", "6c", 0, 0, 0.4056], ["O", "6c", 0, 0, 0.3196], ["O", "18h", 0.1663, 0.8337, 0.5655]], "relaxed_in": "r²SCAN", "starting_structure": "a measured one from the Crystallography Open Database"}, "values": {"binding_energy_from_the_valence_band_top_eV": 777.83, "binding_energy_shift_eV": -2.67, "initial_state_part_eV": -4.72, "screening_part_eV": 2.05, "binding_energy_from_the_valence_band_top_by_site_eV": {"Ba1": 777.92, "Ba2": 777.79}, "binding_energy_shift_by_site_eV": {"Ba1": -2.58, "Ba2": -2.71}, "initial_state_part_by_site_eV": {"Ba1": -4.69, "Ba2": -4.73}, "screening_part_by_site_eV": {"Ba1": 2.12, "Ba2": 2.02}, "counted_from": "the valence band's top", "reference_counted_from": "the Fermi level"}, "ground_state": {"method": "r²SCAN", "program": "our DFT code", "energy_above_hull_meV_per_atom": 24, "magnetic_order": "none"}, "run_times": {"this_property": ["Our DFT code, r²SCAN DFPT permittivity and Born charges with their ground state (13 atoms, 50 k-points): 22 s on 16 vCPUs (AMD EPYC).", "pydefect, image-charge correction: 1 s on 4 vCPUs (Intel Xeon).", "Its runs, timed or not, include those on its reference."]}}